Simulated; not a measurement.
{"reaction": "GeMe3(OAc) → GeMe3 + OAc", "what": "Loss of OAc from (acetato)trimethylgermane as a radical, in the gas", "ligands": {"Me": "methyl", "OAc": "acetato"}, "about": "Each species is calculated as one uncharged molecule in vacuum, in its lowest form found, whatever its form in a real solid, liquid or vapour. Molecules are chosen to fill series, and some have never been made.", "series": ["Loss of OAc from MMe3(OAc) as a radical, in the gas", "Loss of X from GeMe3X as a radical, in the gas"], "method": {"program": "The DFT code, in Gaussian basis sets, with all electrons and scalar relativity (X2C).", "structures": "Shapes, conformers and spins were searched with the learned potential OrbMol-v2. The lowest few of each spin were then relaxed in PBE0-D3(BJ), which also gave the harmonic vibrations. That used x2c-TZVPPall on C and H, and the energies' basis on other atoms.", "energies": "Single points on those structures, each with a search for lower electronic states, in x2c-TZVPPall (quadruple zeta from K on) with added diffuse functions, and with no counterpoise correction. Open shells are unrestricted, and so is a singlet where that lowers it. Each species has the spin that is lowest in ωB97M-V, which is the main method. ωB97M(2) is a double hybrid.", "CCSD(T)": "On restricted Hartree–Fock orbitals, in x2c-TZVPPall, plus MP2's change on going to x2c-QZVPPall with added diffuse functions. Hf to Hg instead have cc-pwCVTZ-PP and cc-pwCVQZ-PP, with core potentials. The valence is correlated, with any shells just under it, and the rest is frozen. It isn't extrapolated to a complete basis. Where CCSD(T)'s reference wasn't Hartree–Fock's lowest determinant, both runs of MP2 kept that reference, by maximum overlap. ", "thermal_terms": "An ideal gas at 1 bar, of rigid rotors with PBE0-D3(BJ)'s unscaled harmonic vibrations. The entropy of modes under about 100 cm⁻¹ is damped by Grimme's formula. Only one conformer counts, so entropies and free energies of floppy molecules are rough. All the methods share these terms, and the spin–orbit shift.", "charges_and_bond_orders": "Intrinsic charges and spin populations come from the DFT code's own form of intrinsic atomic orbitals, and bond orders are Wiberg–Mayer indices in similar orbitals.", "spin_orbit_coupling": "Only degenerate radicals' first-order lowering is counted, from their PBE0 orbitals, or for a free atom from the DFT code's built-in PBE atom."}, "check_against_measurements": "This reaction counts as unchecked, as the check had too few cases like it. On 36 measured main-group bond enthalpies (nearly all to H, halogens or alkyls, and none of them to Ga or In), ωB97M-V is off by a mean of 10 kJ/mol (3.1%), and passes the marks that were set beforehand.", "check_of_the_search": "Of 139 random reactions that were searched again, with 2.5 times the effort and other random starts, 0 of 263 species and 2 of 32 saddles came out over 4 kJ/mol lower. The largest fall in a barrier was 41 kJ/mol (13%). The reaction enthalpies moved by a mean of 0.1 kJ/mol (0.04%). That leaves out 1 whose repeat hadn't ended.", "doubts": ["Some of these results are doubtful; see the notes after them."], "products_less_reactants": {"enthalpy_at_298_K_kJ_per_mol": {"ωB97M-V": 438.3, "PBE0-D3(BJ)": 410.7, "r²SCAN-D4": 392.8, "ωB97M(2)": 439.4, "CCSD(T)": 440.0}, "agreement": "The 5 values agree on its sign. They span 47 kJ/mol, or 11% of ωB97M-V's.", "its_parts_kJ_per_mol": {"ωB97M-V electronic energy": 451.6, "spin–orbit shift": 0.0, "PBE0-D3(BJ) zero-point energy": -14.6, "heating to 298 K": 1.3}, "PBE0-D3(BJ)_entropy_at_298_K_J_per_mol_K": 180, "ωB97M-V_Gibbs_energy_at_1_bar_kJ_per_mol": {"298 K": 385, "500 K": 347, "700 K": 309}, "D3(BJ)_dispersion's_part_of_PBE0's_value_kJ_per_mol": 10.9}, "the_broken_bond_in_PBE0-D3(BJ)": {"ligand": "OAc", "binds": "by 1 of its 2 possible donor atoms", "distances_Å": {"Ge–O": [1.85, 2.896]}, "sum_of_those_bonds'_orders": 0.67, "relaxed_force_constant_N_per_m": 259, "ligand's_intrinsic_charge_e": -0.51, "ligand's_Bader_charge_e": -0.72, "electronic_energy_to_part_the_unrelaxed_fragments_kJ_per_mol": 446, "their_relaxation_afterwards_kJ_per_mol": {"the rest": -6, "the ligand": -17}}, "ceilings_on_the_rate": {"method": "A rough ceiling, as no path was searched: the equilibrium constant, times the rate at which the two products would rejoin if every collision of hard spheres 5 Å across did so, and at most kT/h. A barrier to rejoining, a change of spin or the need to line up makes the real rate lower, perhaps by powers of ten. It's the forward rate alone, in the high-pressure limit, so a small molecule at a reactor's pressure can be far slower, and a surface far faster. The rates aren't checked against measurements, and an error of 10 kJ/mol changes one 8-fold at 300 °C. The methods share their entropies, whose error can be tenfold too, and isn't in the spread.", "200 °C": {"log10_of_the_rate_per_s": {"ωB97M-V": -29.1, "PBE0-D3(BJ)": -26.0, "r²SCAN-D4": -24.0, "ωB97M(2)": -29.2, "CCSD(T)": -29.2}, "spread_across_methods_in_powers_of_ten": 5.2, "in_ωB97M-V": {"set_by": "the products' parting", "ΔH_kJ_per_mol": 437, "log10_of_the_prefactor_of_exp(−ΔH/RT)_per_s": 19.2}}, "300 °C": {"log10_of_the_rate_per_s": {"ωB97M-V": -20.6, "PBE0-D3(BJ)": -18.1, "r²SCAN-D4": -16.5, "ωB97M(2)": -20.7, "CCSD(T)": -20.8}, "spread_across_methods_in_powers_of_ten": 4.3, "in_ωB97M-V": {"set_by": "the products' parting", "ΔH_kJ_per_mol": 436, "log10_of_the_prefactor_of_exp(−ΔH/RT)_per_s": 19.1}}, "400 °C": {"log10_of_the_rate_per_s": {"ωB97M-V": -14.7, "PBE0-D3(BJ)": -12.5, "r²SCAN-D4": -11.2, "ωB97M(2)": -14.8, "CCSD(T)": -14.8}, "spread_across_methods_in_powers_of_ten": 3.7, "in_ωB97M-V": {"set_by": "the products' parting", "ΔH_kJ_per_mol": 435, "log10_of_the_prefactor_of_exp(−ΔH/RT)_per_s": 19.1}}}, "species": [{"species": "GeMe3(OAc)", "name": "(acetato)trimethylgermane", "formula": "C5H12GeO2", "spin": "singlet", "starts_relaxed": {"by the learned potential": 32, "by DFT, until clearly higher": 1}, "in_PBE0-D3(BJ)": {"bonds_to_the_centre": [{"ligand": "Me", "count": 3, "distances_Å": {"Ge–C": 1.937}, "bond_order": 0.91, "relaxed_force_constant_N_per_m": 269, "ligand's_intrinsic_charge_e": -0.24}, {"ligand": "OAc", "count": 1, "binds": "by 1 of its 2 possible donor atoms", "distances_Å": {"Ge–O": [1.85, 2.896]}, "sum_of_those_bonds'_orders": 0.67, "relaxed_force_constant_N_per_m": 259, "ligand's_intrinsic_charge_e": -0.51}], "angles_degrees": {"C–Ge–C": [112, 115], "C–Ge–O": [100, 108]}, "centre's_charge_e": {"intrinsic": 1.21, "Bader": 1.8}, "dipole_moment_D": 1.98, "highest_filled_level_eV": -7.6, "orbital_gap_eV": 7.3, "zero_point_energy_kJ_per_mol": 424.7, "entropy_at_298_K_J_per_mol_K": 459, "strongest_harmonic_infrared_bands_[cm⁻¹,km/mol]": [[843, 85], [852, 77], [1322, 305], [1398, 182], [1775, 247]], "atoms_Å": "Ge 0.000 0.000 0.000; C -1.838 0.329 -0.516; H -2.520 -0.117 0.209; H -2.037 -0.108 -1.496; H -2.032 1.400 -0.566; C 1.264 0.913 -1.144; H 1.161 0.556 -2.170; H 2.278 0.726 -0.795; H 1.071 1.986 -1.130; C 0.362 -1.879 0.286; H -0.300 -2.270 1.058; H 0.187 -2.435 -0.636; H 1.396 -2.010 0.600; O 2.163 0.275 1.906; C 1.159 0.812 2.320; C 1.075 1.514 3.644; O 0.021 0.839 1.649; H 0.306 1.045 4.259; H 0.776 2.552 3.490; H 2.035 1.472 4.150"}}, {"species": "GeMe3", "name": "trimethylgermanium", "formula": "C3H9Ge", "spin": "doublet", "⟨S²⟩_in_ωB97M-V": 0.751, "starts_relaxed": {"by the learned potential": 16, "by DFT, until clearly higher": 1}, "in_PBE0-D3(BJ)": {"bonds_to_the_centre": [{"ligand": "Me", "count": 3, "distances_Å": {"Ge–C": 1.962}, "bond_order": 0.94, "relaxed_force_constant_N_per_m": 238, "ligand's_intrinsic_charge_e": -0.24}], "angles_degrees": {"C–Ge–C": [110]}, "centre's_charge_e": {"intrinsic": 0.71, "Bader": 1.12}, "centre's_intrinsic_spin_population": 0.85, "dipole_moment_D": 0.63, "highest_filled_level_eV": -5.24, "orbital_gap_eV": 3.33, "zero_point_energy_kJ_per_mol": 285.1, "entropy_at_298_K_J_per_mol_K": 354, "strongest_harmonic_infrared_bands_[cm⁻¹,km/mol]": [[592, 64], [840, 120], [3043, 33], [3132, 24], [3158, 20]], "atoms_Å": "Ge 0.000 0.000 0.000; C 1.305 0.403 -1.408; H 0.815 0.469 -2.379; H 1.784 1.363 -1.193; H 2.074 -0.368 -1.454; C -1.364 1.409 0.058; H -0.885 2.368 0.274; H -2.096 1.201 0.838; H -1.881 1.484 -0.898; C 0.912 -0.106 1.733; H 1.391 0.853 1.950; H 1.676 -0.882 1.718; H 0.201 -0.328 2.529"}}, {"species": "OAc", "name": "the neutral radical of the acetato ligand", "formula": "C2H3O2", "smiles": "CC([O])=O", "spin": "doublet", "⟨S²⟩_in_ωB97M-V": 0.757}], "notes_on_the_results": {"doubts": ["The DFT code warned of OAc in CCSD(T) (other roots, reference not lowest), so that method's value is less sure."]}, "run_times": ["search over shapes, conformers and spins, with the learned potential OrbMol-v2, 3 runs (7 to 20 atoms): 19 to 178 s each on 4 vCPUs (AMD EPYC).", "PBE0-D3(BJ) relaxations and vibrations, in the DFT code (20 atoms): 145 s on 8 vCPUs (AMD EPYC).", "single points in four functionals, with PBE0's charges and bond orders, in the DFT code (20 atoms): 111 s on 8 vCPUs (AMD EPYC).", "PBE0-D3(BJ) relaxations and vibrations, in the DFT code, 2 runs (7 to 13 atoms): 67 to 73 s each on 4 vCPUs (AMD EPYC).", "single points in four functionals, with PBE0's charges and bond orders, in the DFT code, 2 runs (7 to 13 atoms): 21 to 63 s each on 4 vCPUs (AMD EPYC).", "CCSD(T) in a triple-zeta basis, and MP2 in a quadruple-zeta one, in the DFT code, 2 runs (13 to 20 atoms): 96 to 501 s each on 16 vCPUs (AMD EPYC).", "CCSD(T) in a triple-zeta basis, and MP2 in a quadruple-zeta one, in the DFT code, 2 runs (7 atoms): 58 to 77 s each on 8 vCPUs (AMD EPYC, Intel Xeon).", "PBE0-D3(BJ) single points of the two unrelaxed fragments, in the DFT code (13 atoms): 10 s on 4 vCPUs (AMD EPYC)."]}